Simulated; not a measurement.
{"formula": "Cs3VS4", "space_group": "Pnma", "property": "refractive index and optical absorption", "method": {"name": "r²SCAN+rVV10 by independent particles, moved to HSE06's gap, without excitons, local fields, phonons or spin–orbit coupling", "program": "dft", "known_error": "In our tests on 54 crystals with direct gaps over 1.2 eV, it missed the refractive index measured below the gap by 3% on average, while Abbe numbers were about a quarter too high, and absorption near the edge was often only half the measured."}, "notes": ["The onsets share the error of HSE06's gap. We have no test on such crystals, and in our tests on other compounds of early transition metals HSE06 was usually wider than the measured gap, mostly an edge of absorption, by 0.4 to 1.0 eV.", "The remaining notes are on the crystal's structure and ground state.", "The gap in r²SCAN+rVV10 is typically 20 to 30% too narrow, by our tests."], "values": {"refractive_index_at_long_wavelengths": 2.1, "electronic_permittivity": 4.41, "refractive_index_at_589_nm": 2.27, "refractive_index_at_589_nm_by_polarisation": {"along a": 2.26, "along b": 2.28, "along c": 2.26}, "birefringence_at_long_wavelengths": 0.02, "birefringence_at_589_nm": 0.026, "abbe_number": 6.7, "onset_of_direct_absorption_at_1_per_μm_eV": 2.96, "onset_above_band_gap_eV": 0.08, "onset_of_direct_absorption_at_10_per_μm_eV": 3.07, "direct_absorption_at_589_nm_per_μm": 0, "efficiency_of_an_ideal_solar_cell_0.5_μm_thick_by_direct_absorption_percent": 5.0}, "structure": {"cell": {"a": 9.702, "b": 11.416, "c": 9.687}, "sites": [["Cs", "4c", 0.1523, 0.25, 0.0913], ["Cs", "8d", 0.0425, 0.5387, 0.2926], ["V", "4c", 0.2231, 0.25, 0.5193], ["S", "4c", 0.0167, 0.25, 0.4362], ["S", "4c", 0.2122, 0.25, 0.7404], ["S", "8d", 0.1716, 0.5943, 0.9537]], "relaxed_in": "r²SCAN+rVV10", "starting_structure": "a measured one from the Crystallography Open Database"}, "ground_state": {"method": "r²SCAN+rVV10", "program": "dft", "energy_above_hull_meV_per_atom": 0, "magnetic_order": "none"}, "notes_on_the_results": {"notes": ["Every transition is moved up by 0.76 eV, which makes the least direct gap 2.88 eV, as in HSE06. That is also its band gap, to within 0.02 eV.", "The transition across r²SCAN+rVV10's least direct gap, at Γ, is forbidden or nearly so: its Kane energy 2|p|²/m is under 0.01 eV. The first transition at that point whose mean Kane energy is 1 eV or more lies 0.46 eV higher.", "The polarisations' onsets lie close together: their spread, from where one reaches 1 per μm to where all do, is 0.01 eV.", "Up to 10 eV, the mean ε₂, smoothed, has 5 peaks, of which the lowest in energy and the most prominent are 6.1 at 3.3 eV, 4.8 at 4.3 eV, 5.1 at 6.2 eV and 3.5 at 8.1 eV.", "Sunlight (AM1.5G) offers 2.6 mA/cm² above the band gap of 2.88 eV, of which a film 500 nm thick on a mirror, with no reflection at its front, absorbs 2.1. With only the radiative loss of a perfect absorber with that gap, a film's efficiency would be 5.0%."]}, "run_times": {"this_property": ["HSE06 single point with band energies (32 atoms, 4 k-points, bands at 4 k-points): 39 s on 32 vCPUs (AMD EPYC).", "r²SCAN+rVV10 single point with independent-particle optics, 2 runs (32 atoms, 3×3×3 k-mesh): 38 s (1 k-point for the optics, 83 empty bands) and 13 min (203 empty bands) on 16 vCPUs (AMD EPYC).", "Together these used 3.9 vCPU-hours."]}}